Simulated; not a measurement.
{"formula": "CsInAl2Br8", "space_group": "R-3", "property": "Bader charges", "method": {"name": "r²SCAN+rVV10, with Bader's analysis of the density", "program": "our DFT code", "known_error": "In our tests on over 100 crystals, our DFT code's and VASP's mean charges of an element differed by 0.01 e in the median, and by about 0.3 e at most, in perchlorates, where our DFT code's match a calculation with all the electrons."}, "notes": ["A Bader charge is not an oxidation state: in a salt it's usually smaller, and in an alloy it also counts how the atoms share the space.", "Our own script averages the atoms' charges, and gives any maximum of the density on a bond between two like atoms of a non-metal or metalloid to those atoms.", "The remaining notes are on the crystal's structure and ground state.", "The gap of a halide in r²SCAN+rVV10 is typically 25 to 35% too narrow, by our tests."], "values": {"mean_charges_e": {"Cs": 0.87, "In": 0.78, "Al": 2.36, "Br": -0.8}, "mean_basin_volumes_Å3": {"Cs": 39.2, "In": 32.5, "Al": 5.3, "Br": 41.8}}, "structure": {"cell": {"a": 7.019, "c": 29.383}, "sites": [["Cs", "3a", 0, 0, 0], ["In", "3b", 0, 0, 0.5], ["Al", "6c", 0, 0, 0.2563], ["Br", "6c", 0, 0, 0.3347], ["Br", "18f", -0.0009, 0.3878, 0.437]], "relaxed_in": "r²SCAN+rVV10", "starting_structure": "a calculated one from the Alexandria database"}, "ground_state": {"method": "r²SCAN+rVV10", "program": "our DFT code", "energy_above_hull_meV_per_atom": 8, "magnetic_order": "none"}, "run_times": {"this_property": ["Our DFT code, r²SCAN+rVV10 single point with Bader charges (12 atoms, 81 k-points): 55 s on 4 vCPUs (Intel Xeon)."]}}